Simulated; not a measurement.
{"material": "amorphous ZnSnO₃", "defect": "interstitial B", "method": "These results are calculated by density functional theory, in the hybrid HSE06 unless a key names another functional. The film is modelled by 6 periodic cells, with no surface, which were chosen from 8 for a low energy and a wide gap. First the learned potential PET-MAD-S 1.6 quenched them from the melt at about 60 K/ps, with springs to keep hot anions from pairing. r²SCAN then aged each by keeping whichever of over 100 local disturbances lowered it, and r²SCAN+rVV10 relaxed it to zero stress. Plain r²SCAN then relaxed its atoms once more. Each site is a random hollow of a cell. The film only relaxes about the defect, and isn't melted or annealed with it, so an impurity that was there during growth may be bonded otherwise. The search can move the defect by a bond or more, and to another place at each charge. Our plane-wave PAW DFT code relaxed each charge at fixed volume and spin, first in r²SCAN (500 eV) from distorted starts and from the neighbouring charges' structures, and then in HSE06 (450 eV) from the best of those, at the k-point (¼, ¼, ¼), with Γ too for the band edges. Spin–orbit coupling and zero-point motion are left out. Charged cells have Kumagai and Oba's correction, and vertical levels that of Gake et al., both in our own code, with the film's dielectric constants from perturbation theory in r²SCAN, at Γ in one to three of its cells.", "known_error": "In our tests, mostly on vacancies, H and main-group guests in oxides and nitrides, a site's thermodynamic level in HSE06 moved by 0.05 eV in VASP at the same structures (root mean square), by 0.2 in a cell four times as large, and by 0.2 with 60% more starts, which moved a mean of six sites by 0.1. Most hardly moved, and a few by 1 eV or more. Those starts moved HSE06's vertical levels by 0.4 eV, and formation energies in both HSE06 and r²SCAN by 0.2, apart from two sites in Si₃N₄. Where we compared them, HSE06's gaps of such cells lay from about 1.5 eV under measured ones (SiO₂ and AlN) to about 1 over (Nb₂O₅), so whether a level near an edge is in a real film's gap isn't settled.", "check_against_measurements": "In HSE06, eleven vertical levels in amorphous oxides were 0.9 eV from measured absorption, photoemission and detrapping energies (root mean square), which misses our bar of 0.6, though an absorption also has the attraction that these leave out. The error in a change was 1.2 eV, against 2.1 for predicting none. HSE06's thermodynamic levels in two silicate glasses failed against redox potentials in melts: under 80% of pairs were in order, and changes were worse than predicting none. A melt compensates each charge and these cells don't, and the errors follow the defect's charge, by about 1 eV for each unit.", "definitions": "A level is the Fermi level at which two relaxed charges are equal in energy, whatever barrier lies between them. A vertical level keeps the atoms of its first charge, and has no attraction between electron and hole. Each method's edges are its own highest filled and lowest empty levels of the same cell with nothing added. They can be tail states, and they and the film's own traps can lie on the miscoordinated atoms that a fast quench leaves. U is the level at which a charge gains an electron less that at which it loses one. It is given only at sites where every carrier is on or beside the defect, and the spin on the B changes in both steps with no bond between anions made or broken, so its mean needn't be the difference of the mean levels. A carrier counts as spread if under about half of it lies in a sphere of 15 atoms' volume. So small a cell can't hold a shallow, hydrogen-like state. A state with no unpaired electron is spin-restricted. Each method has its own state of each charge, which is the lowest that it found, except that one with a spread carrier has to be 0.7 eV lower to count, and one with a carrier trapped elsewhere 0.5 eV. Charges that weren't tried can be lower, as the film itself can trap further carriers. A bond is any contact within 0.45 Å of the covalent radii's sum that no third atom bridges at over 80°. Formation energies have the Fermi level at the method's own valence edge, and exchange atoms with α-rhombohedral B. They leave out what the glass itself gained, where undoing the defect shows a gain. If the B held all the change, its formal valence would be the charge. An atom's spin or share is that in its Voronoi cell.", "charges_tried": ["+3", "+2", "+1"], "site": "6 of 6", "place_angstrom": [10.84, 4.07, 9.34], "the_host_cells_atoms_by_number_of_bonds_in_r2scan": {"O": {"3": 43, "4": 20}, "Sn": {"5": 6, "6": 15}, "Zn": {"4": 16, "5": 5}}, "structure_before_relaxing_made_from_the_r2scan_host": {"lattice_angstrom": [[10.931, -0.06, -0.038], [-0.057, 10.764, -0.009], [-0.039, -0.009, 11.216]], "positions_angstrom": {"O1": [8.85, 0.82, 0.41], "O2": [0.03, 9.98, 2.48], "O3": [3.78, 0.92, 6.0], "O4": [9.13, 6.54, 5.35], "O5": [6.94, 2.47, 2.72], "O6": [0.09, 7.4, 3.5], "O7": [7.5, 9.18, 10.05], "O8": [3.66, 3.14, 4.32], "O9": [6.67, 7.82, 4.94], "O10": [1.49, 5.23, 7.82], "O11": [2.49, 6.38, 4.69], "O12": [9.9, 8.09, 0.79], "O13": [5.19, 1.1, 9.05], "O14": [1.04, 8.43, 9.97], "O15": [1.39, 2.72, 6.97], "O16": [0.16, 9.62, 6.33], "O17": [8.4, 1.33, 8.66], "O18": [10.15, 7.43, 7.9], "O19": [6.67, 2.05, 6.4], "O20": [10.23, 5.59, 9.91], "O21": [7.55, 6.45, 10.49], "O22": [5.57, 5.61, 3.37], "O23": [9.93, 2.51, 2.31], "O24": [7.69, 4.59, 1.11], "O25": [5.06, 8.12, 0.39], "O26": [9.46, 3.15, 10.82], "O27": [7.79, 9.44, 2.19], "O28": [5.07, 5.14, 11.92], "O29": [5.25, 8.93, 8.5], "O30": [4.6, 8.67, 2.99], "O31": [5.09, 5.97, 9.47], "O32": [0.3, 4.28, 4.61], "O33": [3.5, 3.14, 10.13], "O34": [3.05, 5.8, 2.16], "O35": [7.09, 6.81, 7.83], "O36": [1.99, 7.91, 7.73], "O37": [4.65, 6.7, 6.61], "O38": [9.16, 1.73, 5.3], "O39": [0.8, 2.66, 9.71], "O40": [2.32, 9.14, 4.65], "O41": [3.38, 0.27, -0.01], "O42": [0.52, 0.4, 0.07], "O43": [6.07, 10.71, 4.37], "O44": [2.33, 0.14, 8.51], "O45": [4.39, 9.18, 6.18], "O46": [8.46, 4.35, 4.12], "O47": [1.25, 1.35, 3.98], "O48": [6.56, 2.66, 10.96], "O49": [4.16, 3.8, 7.36], "O50": [7.84, 9.45, 6.82], "O51": [10.45, 5.29, 1.55], "O52": [6.58, 4.74, 5.91], "O53": [3.79, 0.43, 2.8], "O54": [4.28, 2.77, 1.44], "O55": [10.21, 10.38, 8.95], "O56": [8.44, 6.71, 2.8], "O57": [9.21, 9.49, 4.53], "O58": [6.89, 4.1, 8.69], "O59": [9.34, 4.28, 7.21], "O60": [1.84, 5.34, 10.55], "O61": [5.78, 0.16, 0.94], "O62": [2.3, 8.64, 1.45], "O63": [1.64, 3.3, 1.23], "Sn64": [4.01, 10.29, 4.56], "Sn65": [5.57, 5.25, 7.63], "Sn66": [2.43, 3.54, 8.43], "Sn67": [6.09, 7.77, 9.91], "Sn68": [9.93, 1.39, 9.9], "Sn69": [8.26, 2.65, 1.21], "Sn70": [8.15, 3.34, 5.93], "Sn71": [9.49, 8.31, 6.16], "Sn72": [0.61, 9.2, 0.56], "Sn73": [0.19, 4.24, 11.27], "Sn74": [0.83, 6.62, 9.08], "Sn75": [0.87, 9.58, 8.2], "Sn76": [7.26, 6.0, 4.41], "Sn77": [6.1, 8.25, 6.81], "Sn78": [6.52, 4.71, 10.6], "Sn79": [9.45, 8.53, 2.76], "Sn80": [2.96, 7.67, 6.04], "Sn81": [4.05, 9.67, 1.27], "Sn82": [3.22, 4.43, 0.62], "Sn83": [4.84, 1.62, 10.95], "Sn84": [10.13, 5.52, 3.56], "Zn85": [8.95, 6.29, 0.67], "Zn86": [6.49, 8.99, 3.42], "Zn87": [2.28, 2.12, 5.45], "Zn88": [10.54, 2.41, 4.13], "Zn89": [4.13, 10.63, 7.94], "Zn90": [0.66, 10.25, 4.46], "Zn91": [6.7, 2.13, 8.45], "Zn92": [7.51, 10.12, 0.45], "Zn93": [8.22, 10.15, 8.62], "Zn94": [5.88, 4.02, 2.28], "Zn95": [1.99, 7.36, 3.0], "Zn96": [-0.34, 0.94, 1.79], "Zn97": [8.82, 5.83, 8.37], "Zn98": [3.6, 5.01, 3.98], "Zn99": [4.89, 2.59, 5.84], "Zn100": [4.8, 6.81, 1.9], "Zn101": [5.79, 1.03, 2.75], "Zn102": [7.88, 0.27, 5.33], "Zn103": [1.96, 1.11, 10.2], "Zn104": [0.22, 4.29, 6.56], "Zn105": [2.72, 2.17, 2.69], "B106": [10.84, 4.07, 9.34]}}, "gap_in_hse06_ev": 2.66, "gap_in_r2scan_ev": 1.42, "levels": [{"charges": "+3/+2", "above_valence_edge_in_hse06_ev": 2.98, "below_conduction_edge_in_hse06_ev": -0.32, "notes_on_hse06": ["Here it lies above the conduction edge, so charge +2 is at best metastable.", "Here a carrier lies mainly on the film's atoms beyond the defect's first neighbours at charge +2, in a trap that the film has anyway or that the defect made."]}, {"charges": "+2/+1", "above_valence_edge_in_hse06_ev": 1.56, "below_conduction_edge_in_hse06_ev": 1.1, "notes_on_hse06": ["Here a carrier lies mainly on the film's atoms beyond the defect's first neighbours at charge +2 and +1, in a trap that the film has anyway or that the defect made."]}, {"charges": "+3/+1", "above_valence_edge_in_hse06_ev": 2.27, "below_conduction_edge_in_hse06_ev": 0.39, "above_valence_edge_in_r2scan_ev": 1.29, "notes_on_hse06": ["Here a carrier lies mainly on the film's atoms beyond the defect's first neighbours at charge +1, in a trap that the film has anyway or that the defect made."]}], "states_in_hse06": [{"charge": "+3", "unpaired_electrons": 0, "lowest_of_the_charges_tried_at_fermi_levels": "below 2.27 eV", "formation_energy_in_r2scan_ev": -7.29, "correction_included_in_hse06_ev": 0.88, "bonds_of_the_added_B": "O at 1.37, O at 1.38, O at 1.41 Å", "other_minima": [{"uncorrected_energy_over_this_in_hse06_ev": 0.57, "unpaired_electrons": 0}], "unpaired_electrons_tried_in_either_method": [0], "starts": {"HSE06": 2, "r²SCAN": 18}, "largest_force_ev_per_angstrom": 0.007, "relaxed_positions_of_atoms_that_moved_over_0.15_angstrom": {"O2": [0.08, 10.18, 2.43], "O4": [9.32, 6.49, 5.4], "O5": [6.99, 2.26, 2.82], "O7": [7.56, 8.88, 9.97], "O8": [4.13, 3.27, 4.27], "O9": [6.81, 7.71, 5.03], "O10": [1.63, 5.36, 7.86], "O11": [2.4, 6.14, 5.06], "O12": [9.83, 8.32, 0.74], "O13": [5.02, 1.22, 9.12], "O15": [1.02, 2.92, 6.82], "O17": [8.12, 1.22, 8.89], "O18": [10.14, 7.73, 7.99], "O20": [10.2, 5.89, 9.95], "O21": [7.24, 6.45, 10.7], "O25": [4.86, 8.07, 0.31], "O28": [4.82, 5.14, 11.75], "O30": [4.65, 8.54, 2.9], "O31": [4.63, 5.97, 9.21], "O32": [0.43, 4.32, 4.4], "O33": [3.25, 3.08, 10.23], "O34": [2.98, 5.8, 2.31], "O35": [6.95, 6.95, 8.12], "O37": [4.77, 6.68, 6.52], "O39": [0.28, 2.47, 9.01], "O40": [2.43, 8.95, 4.57], "O42": [0.55, 0.59, -0.08], "O43": [6.14, 10.5, 4.39], "O44": [2.17, 0.3, 8.18], "O47": [1.42, 1.32, 4.36], "O48": [6.46, 2.59, 11.22], "O49": [4.23, 3.94, 7.37], "O51": [10.33, 5.53, 1.59], "O52": [6.98, 4.82, 6.1], "O53": [3.72, 0.27, 2.81], "O54": [4.06, 2.73, 1.59], "O56": [8.39, 6.89, 2.9], "O58": [6.71, 4.1, 8.93], "O59": [9.72, 3.5, 7.4], "O61": [5.74, 0.03, 0.85], "O63": [1.32, 3.41, 0.99], "Sn65": [5.77, 5.28, 7.62], "Sn66": [3.14, 4.59, 8.92], "Sn67": [5.82, 7.74, 9.88], "Sn68": [9.74, 1.39, 9.96], "Sn69": [8.3, 2.65, 1.38], "Sn70": [8.34, 3.25, 5.96], "Sn72": [0.6, 9.38, 0.5], "Sn73": [-0.03, 4.56, 11.3], "Sn74": [0.81, 6.77, 9.03], "Sn75": [0.72, 9.63, 8.16], "Sn78": [6.48, 4.56, 10.85], "Sn79": [9.48, 8.72, 2.7], "Sn82": [3.05, 4.35, 0.86], "Sn83": [4.75, 1.58, 11.07], "Sn84": [10.19, 5.64, 3.62], "Zn85": [8.6, 6.35, 1.0], "Zn86": [6.51, 8.7, 3.42], "Zn87": [2.03, 1.39, 6.32], "Zn88": [10.72, 2.4, 4.23], "Zn90": [0.81, 10.18, 4.36], "Zn91": [6.55, 2.17, 8.47], "Zn92": [7.59, 10.02, 0.3], "Zn94": [5.55, 3.52, 2.81], "Zn96": [-0.02, 1.23, 1.67], "Zn97": [8.68, 7.15, 9.32], "Zn98": [3.76, 5.16, 4.1], "Zn101": [6.53, 0.46, 2.61], "Zn103": [1.97, 1.37, 9.92], "Zn104": [1.33, 4.72, 6.0], "Zn105": [2.97, 2.02, 3.28], "B106": [10.92, 2.91, 7.69]}}, {"charge": "+2", "unpaired_electrons": 1, "carriers": "some trapped elsewhere in the film", "correction_included_in_hse06_ev": 0.53, "bonds_of_the_added_B": "O at 1.35, O at 1.39, O at 1.41 Å", "atoms_with_most_spin": [{"atom": "Sn66", "spin": 0.37, "from_the_added_atom_angstrom": 3.1, "bonds": "O at 1.98, O at 2.00, O at 2.07, O at 2.48, Zn at 3.04 Å"}, {"atom": "O33", "spin": 0.12, "from_the_added_atom_angstrom": 4.6, "bonds": "Sn at 2.00, Sn at 2.09, Sn at 2.15 Å"}], "other_minima": [{"uncorrected_energy_over_this_in_hse06_ev": -0.14, "unpaired_electrons": 1, "carriers": "some spread over the cell"}], "unpaired_electrons_tried_in_either_method": [1], "starts": {"HSE06": 6, "r²SCAN": 30}, "largest_force_ev_per_angstrom": 0.013, "relaxed_positions_of_atoms_that_moved_over_0.15_angstrom": {"O2": [0.06, 10.11, 2.41], "O3": [3.86, 0.83, 5.91], "O4": [9.28, 6.5, 5.36], "O8": [4.19, 3.22, 4.16], "O9": [6.81, 7.74, 5.05], "O10": [1.93, 5.07, 8.02], "O11": [2.43, 6.04, 5.13], "O12": [9.84, 8.22, 0.74], "O13": [4.82, 1.39, 8.98], "O15": [1.18, 2.84, 6.86], "O16": [0.17, 9.57, 6.13], "O17": [8.07, 1.18, 8.9], "O18": [10.0, 7.85, 7.87], "O19": [6.82, 2.04, 6.37], "O20": [10.44, 5.75, 9.73], "O27": [7.69, 9.61, 2.15], "O28": [5.0, 5.12, 12.1], "O33": [3.77, 3.48, 10.28], "O34": [3.01, 5.83, 2.38], "O35": [7.09, 6.97, 8.0], "O36": [1.9, 7.79, 7.68], "O38": [9.25, 1.65, 5.18], "O39": [0.3, 2.35, 8.96], "O40": [2.44, 8.86, 4.54], "O41": [3.31, 0.27, -0.19], "O42": [0.51, 0.45, -0.09], "O44": [2.11, 0.03, 8.05], "O47": [1.4, 1.27, 4.3], "O48": [6.46, 2.66, 11.13], "O49": [4.46, 3.83, 7.16], "O51": [10.32, 5.47, 1.61], "O52": [7.02, 4.79, 6.13], "O53": [3.61, 0.22, 2.77], "O54": [4.03, 2.73, 1.54], "O56": [8.36, 6.9, 2.88], "O57": [9.04, 9.51, 4.43], "O58": [6.87, 4.06, 8.85], "O59": [9.83, 3.44, 7.32], "O60": [1.86, 5.68, 10.89], "O63": [1.45, 3.35, 0.84], "Sn64": [4.11, 10.15, 4.45], "Sn65": [5.8, 5.28, 7.69], "Sn66": [3.02, 3.35, 8.43], "Sn68": [9.71, 1.38, 9.93], "Sn70": [8.38, 3.26, 5.91], "Sn71": [9.4, 8.36, 6.01], "Sn73": [0.05, 4.55, 11.33], "Sn74": [1.29, 6.55, 9.21], "Sn75": [0.58, 9.39, 8.09], "Sn78": [6.4, 4.68, 10.73], "Sn79": [9.44, 8.7, 2.67], "Sn82": [3.13, 4.46, 0.79], "Sn83": [4.71, 1.7, 11.04], "Zn85": [8.63, 6.35, 0.98], "Zn86": [6.58, 8.77, 3.46], "Zn87": [1.97, 1.17, 6.21], "Zn88": [10.73, 2.39, 4.15], "Zn90": [0.82, 10.11, 4.29], "Zn91": [6.54, 2.16, 8.42], "Zn92": [7.5, 10.16, 0.3], "Zn94": [5.58, 3.68, 2.6], "Zn96": [-0.15, 1.13, 1.64], "Zn97": [8.84, 6.77, 9.07], "Zn98": [3.75, 5.09, 4.12], "Zn99": [5.02, 2.46, 5.73], "Zn101": [6.54, 0.56, 2.61], "Zn103": [1.86, 0.91, 9.82], "Zn104": [1.33, 4.74, 6.1], "Zn105": [2.98, 2.02, 3.17], "B106": [10.98, 2.82, 7.66]}}, {"charge": "+1", "unpaired_electrons": 0, "carriers": "some trapped elsewhere in the film", "lowest_of_the_charges_tried_at_fermi_levels": "above 2.27 eV", "formation_energy_in_r2scan_ev": -4.71, "correction_included_in_hse06_ev": 0.27, "bonds_of_the_added_B": "O at 1.37, O at 1.38, O at 1.39 Å", "shortest_new_or_shortened_unbridged_contacts_between_the_films_cations": ["Sn66–Zn103 at 2.72 Å", "Sn66–Zn87 at 3.03 Å"], "trapped_pairs": [{"what": "a pair of electrons", "mainly_on": [{"atom": "Sn66", "share": 0.28, "from_the_added_atom_angstrom": 3.4, "bonds": "O at 2.00, O at 2.02, O at 2.13, Zn at 2.72, Zn at 3.03 Å"}, {"atom": "O33", "share": 0.1, "from_the_added_atom_angstrom": 5.0, "bonds": "Sn at 2.02, Sn at 2.08, Sn at 2.14 Å"}]}], "other_minima": [{"uncorrected_energy_over_this_in_hse06_ev": 0.12, "unpaired_electrons": 0}], "unpaired_electrons_tried_in_either_method": [0, 2], "starts": {"HSE06": 2, "r²SCAN": 41}, "largest_force_ev_per_angstrom": 0.037, "relaxed_positions_of_atoms_that_moved_over_0.15_angstrom": {"O2": [0.03, 10.14, 2.34], "O3": [3.6, 1.0, 5.5], "O6": [0.09, 7.57, 3.46], "O8": [4.28, 3.33, 4.12], "O9": [6.8, 7.8, 5.08], "O10": [1.89, 4.95, 8.02], "O11": [2.43, 6.04, 5.15], "O12": [9.81, 8.26, 0.71], "O13": [5.01, 1.33, 9.08], "O15": [0.89, 2.63, 6.56], "O17": [8.22, 1.16, 8.74], "O18": [9.94, 7.87, 7.86], "O20": [10.46, 5.73, 9.74], "O22": [5.67, 5.65, 3.49], "O23": [10.08, 2.64, 2.29], "O27": [7.67, 9.61, 2.18], "O28": [5.1, 5.1, 12.17], "O29": [5.08, 8.86, 8.58], "O32": [0.38, 4.39, 4.51], "O33": [4.0, 3.55, 10.31], "O34": [3.02, 5.85, 2.33], "O35": [7.06, 6.99, 8.0], "O36": [1.83, 7.73, 7.64], "O38": [9.17, 1.68, 5.12], "O39": [0.15, 2.16, 8.73], "O40": [2.36, 8.91, 4.53], "O41": [3.43, 0.17, -0.38], "O42": [0.63, 0.62, -0.03], "O44": [2.16, -0.1, 8.18], "O47": [1.28, 1.37, 3.72], "O48": [6.57, 2.64, 11.14], "O49": [4.45, 3.8, 7.22], "O51": [10.42, 5.54, 1.61], "O52": [6.97, 4.83, 6.11], "O53": [3.62, 0.21, 2.69], "O54": [4.08, 2.69, 1.55], "O55": [10.13, 10.23, 9.23], "O56": [8.4, 6.93, 2.87], "O57": [9.07, 9.56, 4.43], "O59": [9.74, 3.52, 7.25], "O60": [1.9, 5.58, 10.87], "O62": [2.21, 8.71, 1.29], "O63": [1.52, 3.29, 0.81], "Sn64": [4.05, 10.14, 4.4], "Sn65": [5.77, 5.28, 7.7], "Sn66": [3.06, 3.24, 8.54], "Sn68": [9.73, 1.34, 9.98], "Sn69": [8.38, 2.71, 1.3], "Sn70": [8.31, 3.29, 5.87], "Sn71": [9.39, 8.44, 6.0], "Sn72": [0.52, 9.38, 0.42], "Sn73": [0.09, 4.53, 11.36], "Sn74": [1.32, 6.47, 9.19], "Sn75": [0.56, 9.33, 8.16], "Sn78": [6.45, 4.64, 10.73], "Sn79": [9.45, 8.76, 2.65], "Sn82": [3.21, 4.43, 0.79], "Sn83": [4.8, 1.72, 11.09], "Sn84": [10.19, 5.68, 3.63], "Zn85": [8.71, 6.38, 0.96], "Zn86": [6.54, 8.8, 3.48], "Zn87": [2.08, 1.12, 6.61], "Zn88": [10.69, 2.47, 4.17], "Zn89": [4.02, 10.41, 8.86], "Zn90": [0.81, 10.24, 4.23], "Zn94": [5.66, 3.74, 2.61], "Zn95": [1.93, 7.46, 2.83], "Zn96": [0.5, 1.45, 1.81], "Zn97": [8.85, 6.68, 9.02], "Zn98": [3.77, 5.16, 4.11], "Zn99": [4.96, 2.49, 5.74], "Zn101": [6.54, 0.6, 2.63], "Zn102": [7.78, 0.36, 5.41], "Zn103": [1.83, 1.14, 9.76], "Zn104": [1.33, 4.67, 6.13], "Zn105": [3.08, 2.03, 3.29], "B106": [10.82, 2.71, 7.48]}}]}